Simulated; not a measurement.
{"formula": "Y3Zr2NbN6", "space_group": "C2/m", "property": "plasma frequency and Fermi velocity", "method": {"name": "r²SCAN", "program": "The DFT code and BoltzTraP2 26.3.1", "known_error": "In our tests on 28 metals, its plasma frequencies missed the measured ones by 13% in the median and were mostly too high, most of all in the magnets Fe and FeSn, at 1.7 and 2.6 times the measured."}, "notes": ["BoltzTraP2 interpolated the bands from 3048 irreducible k-points. The sums over the Fermi surface are at 300 K, without spin–orbit coupling. The plasma frequency is Drude's, unscreened. All electrons are taken to have one mean free path λ, which isn't calculated. Correlations that make electrons heavier are left out."], "values": {"plasma_frequency_eV": 4.75, "rms_fermi_velocity_1e5_m_per_s": 5.83, "resistivity_times_mean_free_path_1e-16_ohm_m2": 13.4, "lowest_plasma_frequency_eV": 4.32, "highest_plasma_frequency_eV": 5.09, "resistivity_times_mean_free_path_along_best_axis_1e-16_ohm_m2": 12.2, "resistivity_times_mean_free_path_along_worst_axis_1e-16_ohm_m2": 15.7}, "structure": {"cell": {"a": 5.714, "b": 9.898, "c": 5.782, "beta": 109.23}, "sites": [["Y", "2a", 0, 0, 0], ["Y", "4g", 0, 0.3342, 0], ["Zr", "4h", 0, 0.167, 0.5], ["Nb", "2d", 0, 0.5, 0.5], ["N", "4i", 0.2429, 0, 0.7318], ["N", "8j", 0.2435, 0.333, 0.73]], "relaxed_in": "r²SCAN", "starting_structure": "a calculated one from the Alexandria database"}, "ground_state": {"method": "r²SCAN", "program": "dft", "energy_above_hull_meV_per_atom": 40, "magnetic_order": "none"}, "notes_on_the_results": {"notes": ["The plasma frequency is 5.09 eV along [101], 4.82 along b and 4.32 along [10−1], with a root mean square of 4.75. On their own k-mesh, these sums have 0.33 states per eV and atom at the Fermi level.", "The resistivity times λ is 12.2 × 10⁻¹⁶ Ω m² along [101], 12.7 along b and 15.7 along [10−1], with a harmonic mean of 13.4."]}, "run_times": {"this_property": ["r²SCAN single point with band energies, 11 runs (12 atoms, 288 k-points): from 15 s (bands at 408 k-points) to 21 s (bands at 320 k-points) on 16 vCPUs (AMD EPYC), summing to 3.1 min.", "BoltzTraP2, band interpolation and Boltzmann transport, 4 runs (12 atoms, 5 bands): from 9 s (408 irreducible k-points) to 64 s (3,048 irreducible k-points) on 4 vCPUs (AMD EPYC), summing to 96 s.", "Together these used 55 vCPU-minutes."]}}